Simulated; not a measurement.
{"property": "XPS core-level shifts at a defect", "host": "4H-SiC", "formula": "SiC", "space_group": "P6_3mc", "defect": "an interstitial Rh", "symbol": "Rh_i(-1)", "charge": -1, "series": ["Core-level shifts of the host's atoms around an interstitial guest in 4H-SiC"], "method": "Every value is calculated by DFT, and not measured, in the plane-wave PAW program VASP 6.6.1. The cell has 160 sites, on a lattice from r²SCAN in our DFT code, with one mean-value k-point, a cutoff of 410 eV and the PAW files C, Rh_pv and Si_GW. The start is the lowest state of this charge in an earlier search of many sites, shapes and spins, in r²SCAN and HSE06. Its relaxation is in the meta-GGA r²SCAN, as a closed shell. That state's bonds, charges and core levels are used to choose at most three atoms, within 5.5 Å of the defect. On that structure, r²SCAN, the screened hybrid HSE06 and the GGA PBEsol give each one's binding energy as the difference of two total energies (ΔSCF), without and with a whole core hole. Its electron leaves the cell, the valence electrons relax, and the atoms and the other core electrons are held. The hole has no spin, and there is no spin–orbit coupling. Such an energy holds a constant of the PAW file, so only its shift is given, from a reference in the same supercell. Our own code aligns each cell with the perfect one by its far atoms' core levels, and takes out the potential of a charged defect's images, as Kumagai and Oba's point charges (Phys. Rev. B 89, 195205) in the crystal's calculated static permittivity. Bader charges are from critic2, with the smooth valence density summed in the whole density's basins, so they can differ from all-electron ones. The warm-ups start from neutral atoms' density, which in a charged cell draws a harmless warning from VASP's mixer (BRMIX).", "definitions": "A positive shift is to a higher binding energy. It's that between two peaks of one sample, with one Fermi level, in the limit of few defects. A defect that moves the Fermi level also moves all the peaks together, which isn't counted. A charged defect's own potential is counted, with no screening by free carriers or by a nearby defect of the other sign. The initial-state part is from the Kohn–Sham core level in the ground state, and the screening part is the rest, which is negative where the electrons screen the hole better than at the reference. The final state is the one that an SCF with a closed shell reached, and there are no satellites, widths or intensities. Few atoms lie beside a dilute defect, so a shift doesn't show that its peak could be seen. A small v is a vacancy.", "lab_check": "This method missed its lab check, whose mark was a mean miss of 25%. On 36 shifts of a host's atom with one or two known bonds changed, r²SCAN's mean miss was 0.63 eV, or 56% of the measured shifts' mean size (59% in HSE06 and 52% in PBEsol). Of the 34 that were measured at 0.3 eV or more, it gave 33 the right sign and 1 almost no shift, but it gave the smaller shift of Si–H in silicon the wrong sign. All are lines of O, C, Si, Ge or As, so no metal's line was checked, and none was measured at a lone defect in a bulk crystal. They are of the same bond at a surface, at an interface or in a film, where its strain, screening and charge differ. Our shift was too large in 13 of the 14 where our defect was charged (mostly O–H), and too small in 15 of the 22 where it was neutral. On 6 shifts between two forms of a guest, mostly in heavily doped or implanted samples, r²SCAN's mean miss was 2.55 eV (89%), with every sign right. Most of that miss is from two shifts in SiO₂ between forms of opposite charge, which it made about 2.5 times too large.", "known_error": "In our tests in r²SCAN, a cell about twice as large moved 35 shifts at 16 charged defects by a mean 0.02 eV (1.5% of their mean size) and at most 0.08, and 12 shifts at 6 neutral ones by a mean 0.04 eV (6%) and at most 0.15, at a deep defect in silicon. A cutoff of 600 eV with harder PAW files for the light elements moved 20 shifts by a mean 0.01 eV (0.7%). Like atoms' core levels in the perfect cells differ by up to 0.04 eV, and mostly by under 0.01, so a shift of under 0.1 eV means little. Searching 47 defects again, with three times the random moves, found a state that was over 0.1 eV lower at 5 of their 154 stable charges (3%), all in oxides.", "notes": ["Rh's own line isn't given, as this defect is the reference for Rh's other forms in this crystal.", "In our tests on a few gas molecules, the frozen core of this PAW file for Si made Si 2p shifts about 10% larger than all-electron ΔSCF's in PySCF with bonds to F or Cl, and about 20% with bonds to O."], "lines": [{"line": "C 1s", "atom": "C2", "which": "the C whose bonds the defect changes most, or one of several such, which is on or near a site of its own, 2.1 Å from the nearest part of the defect", "neighbours_in_r²SCAN": "4 Si at 1.75 to 2.03 Å and 1 Rh at 2.07 Å", "Bader_charge_in_r²SCAN_e": -2.49, "against": "the line of C on the same kind of site in the perfect crystal", "shift_eV": {"r²SCAN": -0.53, "HSE06": -0.53, "PBEsol": -0.48}, "shift_from_the_mean_line_of_all_its_sites_eV": {"r²SCAN": -0.5, "HSE06": -0.51, "PBEsol": -0.45}, "agreement_between_methods": "The three methods agree on the sign. They span 0.05 eV, or 10% of their mean size.", "parts_in_r²SCAN_eV": {"initial_state": -0.2, "screening": -0.33}, "alignment_and_images_included_in_r²SCAN_eV": -0.18, "reference_sites_in_r²SCAN": [{"share": 0.5, "neighbours": "4 Si at 1.88 to 1.90 Å", "Bader_charge_e": -2.73, "shift_from_the_mean_eV": -0.03}, {"is_this_atom's": true, "share": 0.5, "neighbours": "4 Si at 1.89 Å", "Bader_charge_e": -2.73, "shift_from_the_mean_eV": 0.03}]}, {"line": "Si 2p", "atom": "Si9", "which": "the Si whose bonds the defect changes most, or one of several such, which is on or near a site of its own, 2.3 Å from the nearest part of the defect", "neighbours_in_r²SCAN": "4 C at 1.86 to 2.00 Å and 1 Rh at 2.29 Å", "Bader_charge_in_r²SCAN_e": 2.65, "against": "the line of Si on the same kind of site in the perfect crystal", "shift_eV": {"r²SCAN": -0.48, "HSE06": -0.46, "PBEsol": -0.45}, "shift_from_the_mean_line_of_all_its_sites_eV": {"r²SCAN": -0.47, "HSE06": -0.44, "PBEsol": -0.43}, "agreement_between_methods": "The three methods agree on the sign. They span 0.03 eV, or 6% of their mean size.", "parts_in_r²SCAN_eV": {"initial_state": -0.33, "screening": -0.15}, "alignment_and_images_included_in_r²SCAN_eV": -0.18, "reference_sites_in_r²SCAN": [{"share": 0.5, "neighbours": "4 C at 1.88 to 1.89 Å", "Bader_charge_e": 2.74, "shift_from_the_mean_eV": -0.02}, {"is_this_atom's": true, "share": 0.5, "neighbours": "4 C at 1.89 to 1.90 Å", "Bader_charge_e": 2.73, "shift_from_the_mean_eV": 0.02}]}, {"line": "Si 2p", "atom": "Si18", "which": "of the Si at and around the defect, the one with the largest initial-state shift, which is on or near a site of its own, 3.8 Å from the nearest part of the defect", "neighbours_in_r²SCAN": "4 C at 1.76 to 1.89 Å", "Bader_charge_in_r²SCAN_e": 2.79, "against": "the line of Si on the same kind of site in the perfect crystal", "shift_eV": {"r²SCAN": -0.72, "HSE06": -0.72, "PBEsol": -0.7}, "shift_from_the_mean_line_of_all_its_sites_eV": {"r²SCAN": -0.7, "HSE06": -0.7, "PBEsol": -0.68}, "agreement_between_methods": "The three methods agree on the sign. They span 0.02 eV, or 3% of their mean size.", "parts_in_r²SCAN_eV": {"initial_state": -0.69, "screening": -0.03}, "alignment_and_images_included_in_r²SCAN_eV": -0.16, "reference_sites_in_r²SCAN": [{"share": 0.5, "neighbours": "4 C at 1.88 to 1.89 Å", "Bader_charge_e": 2.74, "shift_from_the_mean_eV": -0.02}, {"is_this_atom's": true, "share": 0.5, "neighbours": "4 C at 1.89 to 1.90 Å", "Bader_charge_e": 2.73, "shift_from_the_mean_eV": 0.02}]}], "structure_in_r²SCAN": {"shape": "One Rh lies between the sites, with 4 C at 2.07 to 2.11 Å and 6 Si at 2.26 to 2.30 Å.", "largest_force_eV_per_Å": 0.02, "triplet_above_the_closed_shell_at_this_structure_and_k_point_eV": 2.32, "nearest_and_most_shifted_atoms": {"columns": "atom, x, y and z (Å from the defect's middle), Bader charge (e), and initial-state shift (eV; C 1s and Si 2p) from its own site in the perfect crystal, or for one of the defect's own atoms from its reference", "rows": ["Rh1 0.000 0.000 0.000 -1.01 –", "C2 -1.693 -0.987 0.677 -2.49 -0.20", "C3 0.041 1.975 0.672 -2.51 -0.20", "C4 1.732 -0.959 0.672 -2.51 -0.19", "C5 0.035 0.012 -2.107 -2.52 -0.24", "Si6 -1.597 0.937 1.301 +2.62 -0.30", "Si7 0.017 -1.858 1.301 +2.63 -0.31", "Si8 -1.591 -0.925 -1.344 +2.64 -0.27", "Si9 1.638 0.942 1.299 +2.65 -0.33", "Si10 0.028 1.863 -1.344 +2.65 -0.28", "Si11 1.632 -0.917 -1.343 +2.65 -0.27", "C12 -3.088 1.802 0.598 -2.75 -0.32", "C13 -1.526 0.901 3.167 -2.75 -0.32", "C14 0.023 -3.581 0.598 -2.75 -0.33", "C15 0.021 -1.777 3.168 -2.75 -0.32", "C16 -3.089 0.011 -1.931 -2.74 -0.29", "Si17 -3.127 -1.810 1.259 +2.78 -0.68", "Si18 0.023 3.629 1.259 +2.79 -0.69", "Si19 3.159 -1.799 1.261 +2.78 -0.68", "Si20 0.024 0.007 -3.881 +2.78 -0.62", "C21 -3.083 -3.580 0.606 -2.75 -0.42", "C22 -1.524 4.475 0.609 -2.75 -0.42", "C23 3.120 -3.563 0.609 -2.75 -0.42", "C24 1.571 4.487 0.607 -2.75 -0.42"]}, "primitive_cell_Å": ["3.0779 0.0000 0.0000", "-1.5390 2.6655 0.0000", "0.0000 0.0000 10.0772"], "supercell_matrix": [[0, 4, 0], [2, -1, -1], [-5, -2, 0]], "nearest_image_Å": 12.3}, "run_times": ["r²SCAN relaxation in VASP, with core levels and a triplet's single point (161 atoms): 436 s on 16 vCPUs (AMD EPYC).", "r²SCAN relaxation of the perfect cell in VASP, with core levels and Bader charges (160 atoms): 369 s on 16 vCPUs (AMD EPYC).", "r²SCAN single point in VASP, and its Bader charges in critic2, 2 runs (160 to 161 atoms): 177 to 228 s each on 16 vCPUs (AMD EPYC).", "r²SCAN single points without a core hole and with each, in VASP, from a semilocal warm-up, 3 runs (160 to 161 atoms): 379 to 752 s each on 16 vCPUs (AMD EPYC).", "HSE06 single point without a core hole, in VASP, from a semilocal warm-up, 2 runs (160 to 161 atoms): 441 to 651 s each on 16 vCPUs (AMD EPYC, Intel Xeon).", "HSE06 single point with a core hole, in VASP, from a semilocal warm-up, 7 runs (160 to 161 atoms): 397 to 755 s each on 16 vCPUs (AMD EPYC).", "PBEsol single points without a core hole and with each, in VASP, from a semilocal warm-up, 3 runs (160 to 161 atoms): 191 to 249 s each on 16 vCPUs (AMD EPYC).", "PBEsol single point without a core hole, in VASP, from a semilocal warm-up (160 atoms): 72 s on 16 vCPUs (AMD EPYC)."]}